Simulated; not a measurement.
{"formula": "BiCuOSe", "space_group": "P4/nmm", "property": "a calculation that gave no result", "of": "the paramagnet's gap, local moments and mass enhancement, from its d electrons' repulsion", "method": {"name": "DFT+DMFT, starting from the crystal as relaxed in r²SCAN", "program": "Quantum ESPRESSO 7.5", "settings": {"double_counting": "fixed", "bands": "pbesol", "kelvin": 600, "anion_u": true}, "in_general": "Dynamical mean-field theory solves open d shells' density–density repulsion by quantum Monte Carlo, without magnetic order, spin–orbit coupling or correlations between atoms. It starts from DFT, with a fixed U lowering anions' p levels. U is from linear response (±0.5 eV), and J 70% of the atom's. Gaps are mostly within 1 eV of measurement (Fe₂O₃'s is nearly doubled), γ within about threefold. Some Mott insulators stay metallic. This calculation starts from PBEsol's bands. In our tests its gaps on r²SCAN's and PBEsol's bands differed by up to about 0.8 eV, either way. On r²SCAN's its γ was lower in 9 of 10 metals, typically by 15%, and so further below measurement in 8. On r²SCAN's bands over a third of the high-spin oxides of Mn, Fe and Co didn't settle, and so got no values. On PBEsol's, the fluoride MnF₂'s gap is 2 to 4 eV too narrow. Quantum ESPRESSO gives the bands and U. TRIQS gives the orbitals and lattice sums, and w2dynamics the Monte Carlo, which TRIQS repeats. Our own scripts run the loop, fit the self-energy, and derive gaps, masses and γ."}, "notes": ["Its times may leave out other runs that it had begun."], "structure": {"origin_choice": 2, "cell": {"a": 3.916, "c": 9.035}, "sites": [["Bi", "2c", 0.25, 0.25, 0.3612], ["Cu", "2a", 0.75, 0.25, 0], ["O", "2b", 0.75, 0.25, 0.5], ["Se", "2c", 0.25, 0.25, 0.8276]], "relaxed_in": "r²SCAN", "starting_structure": "a calculated one from the Materials Project"}, "notes_on_the_results": {"notes": ["In PBEsol without spin, the d shell of Cu has under 0.25 states in the nearest 1.5 eV of the filled bands or of the empty ones. That is this method's cut-off, so it finds no open shell to correlate."]}, "run_times": {"this_calculation": ["Quantum ESPRESSO, PBEsol ground state with its orbital projections (8 atoms): 14 s on 16 vCPUs (AMD EPYC)."]}}